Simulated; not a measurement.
{"formula": "Sc2Hf2Co3", "space_group": "R-3m", "property": "magnetic moments under pressure", "method": {"name": "r²SCAN, from cells of slightly less and more volume with the shape and atoms relaxed, at 0 K", "program": "dft", "known_error": "In our tests of r²SCAN on three strongly magnetic metals, the net moment's fall with pressure was within 12% of the measured one in two of them, but three times too small in YFe₂, and in 29 crystals whose d ln m/d ln V was 1 or more, another meta-GGA found no magnetic order in half, and typically differed by a factor of two in the rest."}, "notes": ["The values leave out spin–orbit coupling.", "The remaining notes are on the crystal's structure and ground state.", "r²SCAN puts the magnetic metals Cr, Fe and Co too low in energy beside many of their compounds, so one that has been made can seem unstable, most of all where that element is among its competing phases.", "r²SCAN can give a metal moments that are too large, or that the real one lacks, and can choose the wrong order."], "structure": {"cell": {"a": 4.437, "c": 21.123}, "sites": [["Sc", "6c", 0, 0, 0.377], ["Hf", "6c", 0, 0, 0.1257], ["Co", "3a", 0, 0, 0], ["Co", "6c", 0, 0, 0.2489]], "relaxed_in": "r²SCAN", "starting_structure": "a calculated one from the Alexandria database"}, "values": {"log_moment_slope_with_log_volume": 4.42, "hydrostatic_bulk_modulus_GPa": 104}, "ground_state": {"method": "r²SCAN", "program": "dft", "energy_above_hull_meV_per_atom": 152, "magnetic_order": "antiferromagnetic"}, "notes_on_the_results": {"notes": ["With 2% less and more volume (steps of 0.02 in ln V), and the shape and atoms relaxed, in the same magnetic order, the pressure changes by +2.17 and −2.01 GPa, which is a bulk modulus of 104 GPa. Each 1% of volume changes a by 0.37% and c by 0.27%.", "The integral of the spin density's size, which is 0.68 μB per atom, changes by −9.30% when squeezed and by +8.37% when stretched, so d ln m/d ln V is 4.42."]}, "run_times": {"this_property": ["r²SCAN relaxation in a fixed cell, 5 runs (14 atoms, 432 k-points, spin-polarised): from 21 s (2 steps) to 59 s (1 step) on 16 vCPUs, summing to 3.0 min."]}}